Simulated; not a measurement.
{"formula": "RbNbOBr4", "space_group": "C2", "property": "orbital make-up of the electronic states", "method": {"name": "r²SCAN+rVV10, with Löwdin's projections of the states", "program": "our DFT code", "known_error": "In our tests on 61 crystals, our DFT code and VASP agreed within 0.05 eV on a centre and 1 point on a share nine times in ten, but another choice of orbitals often changes a share by 10 to 60% of itself, and typically moves a centre by 0.1 eV, or by 0.3 for an early metal's d and 0.7 for a metal's p."}, "notes": ["Our DFT code projects the states on free atoms' orbitals, made orthogonal by Löwdin's method, and our own script averages over energy, so counts and shares are approximate.", "A shell's centre is the mean energy of the middle 80% of its filled states, over all its element's atoms, and its marks are the means around their 10% and 90% points. Its count includes its share of the bonds, so a formally empty shell has one too.", "What a shell has below the lowest energy that is counted, as in the 2s bands of N, O and F, is left out, so its count can be short.", "Energies are from the valence-band top, and states are counted down to −12 eV, or −17 for Rb 4p. A shell may have gaps between its marks, so its centre is a mean and needn't be a level. Weight in a distant band can pull a mark far out, and the centre too.", "The shares of the highest filled and the lowest empty state are means over any states that are degenerate with them. Those within 0.3 eV can differ, since a flatter band nearby can outweigh that state.", "The rest of the states lies in shells that aren't named, such as most elements' outer s, or in no orbital, as between the atoms. Most metals' empty p shells aren't projected on, so their neighbours' counts and shares take in part of that weight.", "These states are calculated without spin–orbit coupling, which would split Br 4p and Rb 4p.", "The remaining notes are on the crystal's structure and ground state.", "The gap of a halide in r²SCAN+rVV10 is typically 25 to 35% too narrow, by our tests."], "structure": {"cell": {"a": 13.089, "b": 4.034, "c": 7.834, "beta": 108.17}, "sites": [["Rb", "2a", 0, 0, 0], ["Nb", "2b", 0, 0.568, 0.5], ["O", "2b", 0, 0.0032, 0.5], ["Br", "4c", 0.142, 0.4947, 0.343], ["Br", "4c", 0.148, 0.4964, 0.8026]], "relaxed_in": "r²SCAN+rVV10", "starting_structure": "a calculated one, made by putting other elements into a structure from the Materials Project or the Crystallography Open Database and relaxing it with the learned potential PET-OMat"}, "values": {"filled_shells": {"Rb 4p": {"electrons_per_atom": 6.0, "centre_eV": -9.05, "lower_mark_eV": -9.2, "upper_mark_eV": -9.0}, "Nb 4d": {"electrons_per_atom": 3.0, "centre_eV": -3.0, "lower_mark_eV": -4.4, "upper_mark_eV": -1.5}, "O 2p": {"electrons_per_atom": 4.6, "centre_eV": -3.22, "lower_mark_eV": -4.8, "upper_mark_eV": -1.1}, "Br 4p": {"electrons_per_atom": 5.4, "centre_eV": -1.21, "lower_mark_eV": -2.9, "upper_mark_eV": -0.2}}, "shares_within_0.3_eV_of_the_valence_band_top_percent": {"Br 4p": 96, "O 2p": 2, "Nb 4d": 1, "the rest": 1}, "shares_within_0.3_eV_of_the_conduction_band_bottom_percent": {"Nb 4d": 71, "Br 4p": 25, "the rest": 4}, "shares_of_the_highest_filled_state_percent": {"Br 4p": 96, "O 2p": 3, "Nb 4d": 1, "the rest": 1}, "shares_of_the_lowest_empty_state_percent": {"Nb 4d": 71, "Br 4p": 19, "the rest": 11}}, "ground_state": {"method": "r²SCAN+rVV10", "program": "our DFT code", "energy_above_hull_meV_per_atom": 2, "magnetic_order": "none"}, "notes_on_the_results": {"notes": ["The highest energy at which Rb 4p holds most of the states is −8.93 eV, and the next band begins 3.30 eV above that."]}, "run_times": {"this_property": ["Our DFT code, r²SCAN+rVV10 single point with density of states (7 atoms, 196 k-points, 1,800-point k-mesh for the density of states): 70 s on 16 vCPUs (Intel Xeon)."]}}